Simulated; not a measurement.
{"formula": "La6Ir2PtAu3", "space_group": "C2/m", "property": "Bader charges", "method": {"name": "r²SCAN, with Bader's analysis of the density", "program": "our DFT code", "known_error": "In our tests on over 100 crystals, our DFT code's and VASP's mean charges of an element differed by 0.01 e in the median, and by about 0.3 e at most, in perchlorates, where our DFT code's match a calculation with all the electrons."}, "notes": ["A Bader charge is not an oxidation state: in a salt it's usually smaller, and in an alloy it also counts how the atoms share the space.", "Our own script averages the atoms' charges, and gives any maximum of the density on a bond between two like atoms of a non-metal or metalloid to those atoms.", "Electrons between the atoms, as in an electride, count as an atom's unless the density has a maximum there.", "The values leave out spin–orbit coupling."], "structure": {"cell": {"a": 7.382, "b": 12.774, "c": 7.583, "beta": 108.95}, "sites": [["La", "4i", 0.2695, 0, 0.7813], ["La", "8j", 0.2459, 0.1712, 0.2239], ["Ir", "4g", 0, 0.3325, 0], ["Pt", "2a", 0, 0, 0], ["Au", "2d", 0, 0.5, 0.5], ["Au", "4h", 0, 0.1608, 0.5]], "relaxed_in": "r²SCAN", "starting_structure": "a calculated one from the Alexandria database"}, "values": {"mean_charges_e": {"La": 1.5, "Ir": -1.85, "Pt": -1.63, "Au": -1.23}, "mean_basin_volumes_Å3": {"La": 22.6, "Ir": 32.4, "Pt": 32.9, "Au": 34.9}}, "ground_state": {"method": "r²SCAN", "program": "our DFT code", "energy_above_hull_meV_per_atom": 29, "magnetic_order": "none"}, "run_times": {"this_property": ["Our DFT code, r²SCAN single point with Bader charges (12 atoms, 256 k-points): 26 s on 16 vCPUs (AMD EPYC)."]}}